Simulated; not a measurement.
{"formula": "NaSbO3", "space_group": "R-3", "property": "Seebeck coefficient against doping and temperature", "of": {"carriers": "electrons"}, "method": {"name": "Boltzmann equation at a constant relaxation time, on HSE06's bands with spin–orbit coupling, as our own script fitted them to its levels and r²SCAN's", "program": "The DFT code and BoltzTraP2 26.3.1", "known_error": "In our only tests with gaps over 1 eV in r²SCAN, on three oxides and TiCoSb, whose gaps reach 2.2 eV, it fell short of all 14 measured coefficients, typically by a third."}, "notes": ["BoltzTraP2 interpolated the bands from 117 k-points that symmetry leaves distinct, and misses further points near the edges by about 3 meV.", "Each mass is that of one parabolic band with as many electrons and the same conductivity or Seebeck coefficient.", "The values without an axis are for grains of all orientations side by side.", "While one sign of carrier conducts, the coefficient depends on how the relaxation time changes with energy, and not on its length. The second set of values has scattering in proportion to the density of states, which in doped crystals missed measurements by more, nearly always falling short, and sometimes had the wrong sign.", "The highest power factor is sought among the dopings of 10¹⁷ to 10²¹ per cm³ that give the coefficient the carriers' own sign, and leave the Fermi level within 0.5 eV of the gap.", "Doping only moves the Fermi level in the static crystal's bands, which is crude at 10²¹ per cm³. Phonon drag and polarons are left out, and whether the crystal can be so doped or so heated isn't calculated.", "The remaining notes are on the crystal's structure and ground state.", "The gap in r²SCAN is typically 20 to 30% too narrow, by our tests."], "caution": "Some of these results are doubtful; see the notes after them.", "structure": {"cell": {"a": 5.313, "c": 15.901}, "sites": [["Na", "6c", 0, 0, 0.1396], ["Sb", "6c", 0, 0, 0.3393], ["O", "18f", 0.0102, 0.3881, 0.9295]], "relaxed_in": "r²SCAN", "starting_structure": "a measured one from the Crystallography Open Database"}, "values": {"net_doping_per_cm3": [1e+18, 1e+19, 1e+20, 1e+21], "seebeck_coefficient_microvolt_per_K": {"300 K": [-379, -191, -58, null], "600 K": [-470, -275, -108, null], "900 K": [-524, -327, -148, null]}, "seebeck_coefficient_with_scattering_by_density_of_states_microvolt_per_K": {"300 K": [-329, -149, -35, null], "600 K": [-420, -228, -72, null], "900 K": [-472, -277, -104, null]}, "seebeck_coefficient_by_axis_microvolt_per_K": {"a": {"300 K": [-380, -192, -58, null], "600 K": [-471, -276, -108, null], "900 K": [-525, -328, -149, null]}, "c": {"300 K": [-378, -190, -57, null], "600 K": [-468, -274, -106, null], "900 K": [-521, -325, -144, null]}}, "conductivity_over_relaxation_time_1e18_per_ohm_m_s": {"300 K": [0.068, 0.68, 6.4, null], "600 K": [0.066, 0.66, 6.3, null], "900 K": [0.064, 0.64, 6.1, null]}, "conductivity_over_relaxation_time_by_axis_1e18_per_ohm_m_s": {"a": {"300 K": [0.077, 0.77, 7.3, null], "600 K": [0.075, 0.75, 7.2, null], "900 K": [0.073, 0.73, 7.0, null]}, "c": {"300 K": [0.051, 0.5, 4.7, null], "600 K": [0.049, 0.48, 4.5, null], "900 K": [0.047, 0.46, 4.4, null]}}, "fermi_level_above_the_conduction_band_bottom_eV": {"300 K": [-0.05, 0.02, 0.18, null], "600 K": [-0.15, -0.02, 0.17, null], "900 K": [-0.28, -0.09, 0.15, null]}, "conductivity_mass_in_electron_masses": {"300 K": [0.41, 0.42, 0.44, null], "600 K": [0.43, 0.43, 0.45, null], "900 K": [0.44, 0.44, 0.46, null]}, "seebeck_mass_in_electron_masses": {"300 K": [0.41, 0.41, 0.42, null], "600 K": [0.42, 0.42, 0.42, null], "900 K": [0.42, 0.42, 0.43, null]}, "highest_power_factor_over_relaxation_time_1e10_W_per_m_K2_s": {"300 K": 2.7, "600 K": 7.5, "900 K": 13}, "doping_at_that_power_factor_per_cm3": {"300 K": 2e+19, "600 K": 6e+19, "900 K": 1e+20}, "seebeck_coefficient_at_that_power_factor_microvolt_per_K": {"300 K": -129, "600 K": -136, "900 K": -135}, "gap_of_these_bands_eV": 4.69}, "ground_state": {"method": "r²SCAN", "program": "dft", "energy_above_hull_meV_per_atom": 0, "magnetic_order": "none"}, "notes_on_the_results": {"notes": ["The bands are r²SCAN's, corrected by a fit to HSE06's own levels at 54 k-points. Near the edges the fit misses a point that is left out of it by about 7 meV, on average.", "The bands have a gap of 4.69 eV, against a gap of 3.62 eV in r²SCAN with spin–orbit coupling.", "Within 0.3 eV of their bottom, the conduction bands have minima at Γ (one valley).", "A null Seebeck coefficient at one doping is where the Fermi level would lie over 0.5 eV beyond the gap, which wasn't calculated.", "The remaining notes are on the crystal's structure and ground state.", "Learned potentials relaxed some other structures of this formula and put them higher, and DFT didn't calculate them, so one may still be lower."]}, "run_times": {"this_property": ["r²SCAN+SOC single point with band energies, 4 runs (10 atoms, 81 k-points): from 6 s (bands at 8 k-points) to 11 s (bands at 73 k-points) on 16 vCPUs (AMD EPYC), summing to 32 s.", "Gaussian-process model of a hybrid's correction to the bands, 3 runs: 1 to 2 s each on 4 vCPUs (Intel Xeon), summing to 5 s.", "HSE06+SOC single point with band energies, 2 runs (10 atoms, 32 k-points, light settings): 57 s (bands at 20 k-points) and 92 s (bands at 26 k-points) on 16 vCPUs (AMD EPYC).", "BoltzTraP2, band interpolation and Boltzmann transport (10 atoms, 12 bands, 117 irreducible k-points): 10 s on 4 vCPUs (Intel Xeon).", "BoltzTraP2, band interpolation and search for valleys (10 atoms, 12 bands, 117 irreducible k-points): 3 s on 4 vCPUs (Intel Xeon).", "Together these used 49 vCPU-minutes."]}}